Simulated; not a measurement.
{"formula": "CsSb2Cl7", "space_group": "P-1", "property": "Mössbauer parameters", "of": {"nucleus": "121Sb"}, "method": {"name": "r²SCAN+rVV10", "program": "dft", "known_error": "In our tests its isomer shifts missed 16 measured ones by 0.5 mm/s on average, and its quadrupole couplings missed 83 measured ones of various elements, three of them Sb's, by 10% in the median."}, "notes": ["The parameters are for atoms at rest. Velocities are for the γ ray of 37.13 keV. The coupling is eQVzz, for the ground level's tabulated quadrupole moment Q of −543 mb (Stone, IAEA, INDC(NDS)-0833, 2021). A site's number counts its element's sites in the structure's order.", "The isomer shift is against InSb, from the density at the nucleus by a straight line that is fitted to the measured shifts of 16 sites. In our tests that line put InSb itself at +0.47 mm/s, and not at zero. How well it ranks similar crystals hasn't been tested.", "Spin–orbit coupling is left out, which can move the gradients at and beside Sb. In our tests it moved some heavy elements' by next to nothing, and Bi's in Bi₂Se₃ by over half.", "The remaining notes are on the crystal's structure and ground state.", "The gap of a halide in r²SCAN+rVV10 is typically 25 to 35% too narrow, by our tests."], "caution": "The crystal's structure or ground state is in some doubt; see the notes after the results.", "structure": {"cell": {"a": 6.913, "b": 9.14, "c": 10.586, "alpha": 78.6, "beta": 75.57, "gamma": 73.34}, "sites": [["Cs", "2i", 0.0844, 0.1693, 0.1583], ["Sb", "2i", 0.2876, 0.6387, 0.161], ["Sb", "2i", 0.4641, 0.2633, 0.5], ["Cl", "2i", 0.0801, 0.2493, 0.8059], ["Cl", "2i", 0.2528, 0.5015, 0.9918], ["Cl", "2i", 0.1832, 0.385, 0.3553], ["Cl", "2i", 0.2338, 0.8327, 0.3729], ["Cl", "2i", 0.3652, 0.9284, 0.6464], ["Cl", "2i", 0.3393, 0.5633, 0.6421], ["Cl", "2i", 0.3475, 0.8578, 0.9915]], "relaxed_in": "r²SCAN+rVV10", "starting_structure": "a guess, made by putting other elements into another crystal's structure, and relaxing or resizing it with learned potentials"}, "values": {"sites": {"Sb1": {"isomer_shift_mm_per_s": -7.78, "quadrupole_coupling_mm_per_s": 8.07, "Vzz_1e21_V_per_m2": -18.4, "asymmetry": 0.24, "Vzz_axis": "at 43° to its shortest bond (to Cl)"}, "Sb2": {"isomer_shift_mm_per_s": -7.49, "quadrupole_coupling_mm_per_s": 8.04, "Vzz_1e21_V_per_m2": -18.3, "asymmetry": 0.3, "Vzz_axis": "at 45° to its shortest bond (to Cl)"}}, "mean_isomer_shift_mm_per_s": -7.63}, "ground_state": {"method": "r²SCAN+rVV10", "program": "dft", "energy_above_hull_meV_per_atom": 5, "magnetic_order": "none"}, "notes_on_the_results": {"notes": ["By Löwdin's projections, Sb1's valence shell holds 1.89 s and 2.00 p electrons, of which the p orbital along the axis of Vzz holds 0.76 electrons, and the two across it 0.62 each on average; Sb2's valence shell holds 1.88 s and 2.01 p electrons, of which the p orbital along the axis of Vzz holds 0.76 electrons, and the two across it 0.62 each on average. These counts move charge from anions to cations, so they compare only between sites with like neighbours, and to about 0.03 electron. In our tests an imbalance of under 0.2 electron followed the gradient poorly. In a few test crystals an s electron was worth about −19 mm/s of shift, and a p electron +1.", "The remaining notes are on the crystal's structure and ground state.", "The crystal's relaxation moved far from the starting structure."]}, "run_times": {"this_property": ["r²SCAN+rVV10 single point with electric field gradients (20 atoms, 72 k-points): 15 s on 16 vCPUs (AMD EPYC).", "r²SCAN+rVV10 single point (20 atoms, 72 k-points): 30 s on 16 vCPUs (AMD EPYC).", "Together these used 12 vCPU-minutes."]}}